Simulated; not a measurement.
{"formula": "Zr2FePtSb2", "space_group": "I-42d", "property": "refractive index and optical absorption", "method": {"name": "r²SCAN by independent particles, moved to HSE06's gap, without excitons, local fields, phonons or spin–orbit coupling", "program": "dft", "known_error": "In our tests on 54 crystals with direct gaps over 1.2 eV, it missed the refractive index measured below the gap by 3% on average, while Abbe numbers were about a quarter too high, and absorption near the edge was often only half the measured."}, "notes": ["If p, d or f levels of Pt and Sb form a band edge, spin–orbit coupling mixes them, which can brighten a weak or forbidden transition, though not one that parity forbids.", "The onsets share the error of HSE06's gap. In our tests on eight compounds of Cr, Fe, Co or Ni without moments, HSE06's gap was always wider than the measured one, by 0.5 to 2.3 eV, about as much as it lay above plain r²SCAN's.", "The remaining notes are on the crystal's structure and ground state.", "The gap in r²SCAN is typically 20 to 30% too narrow, by our tests."], "caution": "Some of these results are doubtful; see the notes after them.", "structure": {"cell": {"a": 6.256, "c": 12.384}, "sites": [["Zr", "8d", 0.2398, 0.25, 0.125], ["Fe", "4a", 0, 0, 0], ["Pt", "4b", 0, 0, 0.5], ["Sb", "8d", 0.7682, 0.25, 0.125]], "relaxed_in": "r²SCAN", "starting_structure": "a calculated one from the Open Quantum Materials Database"}, "values": {"refractive_index_at_long_wavelengths": 4.03, "electronic_permittivity": 16.3, "refractive_index_at_589_nm": 5.74, "refractive_index_at_589_nm_by_polarisation": {"across c": 5.79, "along c": 5.65}, "birefringence_at_long_wavelengths": 0.032, "birefringence_at_589_nm": 0.146, "abbe_number": null, "onset_of_direct_absorption_at_1_per_μm_eV": 2.08, "onset_above_band_gap_eV": 0.53, "onset_of_direct_absorption_at_10_per_μm_eV": 2.19, "direct_absorption_at_589_nm_per_μm": 1.8, "efficiency_of_an_ideal_solar_cell_0.5_μm_thick_by_direct_absorption_percent": 15.5}, "ground_state": {"method": "r²SCAN", "program": "dft", "energy_above_hull_meV_per_atom": 0, "magnetic_order": "none"}, "notes_on_the_results": {"notes": ["Every transition is moved up by 0.38 eV, which makes the least direct gap 1.75 eV, as in HSE06. The band gap in HSE06 is 1.54 eV, and without phonons nothing is absorbed between the two.", "The transition across r²SCAN's least direct gap, at Γ, is forbidden or nearly so: its Kane energy 2|p|²/m is under 0.01 eV. The first transition at that point whose mean Kane energy is 1 eV or more lies 0.93 eV higher.", "Direct absorption that is under 1 per μm, but can still matter in a thick piece, begins at the least direct gap of 1.75 eV.", "The polarisations' onsets lie close together: their spread, from where one reaches 1 per μm to where all do, is 0.02 eV.", "Up to 9 eV, the mean ε₂, smoothed, has peaks of 29 at 2.9 eV and 18 at 4.6 eV.", "Light of 589 nm lies above the direct gap, so the index there is the real part of a complex one, which we haven't tested and which can change fast with the wavelength. The mean index rises by 0.4477 from 656 to 486 nm, for an Abbe number of 10.7, which doesn't count, since the crystal absorbs at or near those wavelengths.", "Sunlight (AM1.5G) offers 27.5 mA/cm² above the band gap of 1.54 eV, of which a film 500 nm thick on a mirror, with no reflection at its front, absorbs 13.7 by direct transitions. With only the radiative loss of a perfect absorber with that gap, a film's efficiency would be 15.5%.", "Spin–orbit coupling, which is left out, narrows the least direct gap by 0.05 eV, and may move the onsets by as much."]}, "run_times": {"this_property": ["HSE06 single point with band energies (12 atoms, 75 k-points, bands at 6 k-points): 63 s on 16 vCPUs (AMD EPYC).", "r²SCAN single point with independent-particle optics, 2 runs (12 atoms, 75 k-points): 24 s (1 k-point for the optics, 58 empty bands) and 4.4 min (87 empty bands) on 4 vCPUs (AMD EPYC).", "Together these used 36 vCPU-minutes."]}}